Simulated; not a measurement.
{"formula": "NiCu", "space_group": "Fd-3m", "property": "relaxed structure and formation energy", "method": {"name": "r²SCAN", "program": "dft", "known_error": "On magnetic metals in our tests, it missed measured formation enthalpies by 0.08 eV per atom and volumes by 2% on average. Its competing phases and elements may have used any of our builds. Put on one zero, their energies agreed within 0.13 meV per atom in nine of ten, but about one magnetic run in fifty ended in another state."}, "notes": ["A learned potential took the relaxation's first steps, and DFT finished it. No distortion of lower symmetry was looked for, except any that an order of spins or orbitals brings, so the crystal may be unstable against one.", "The hull is built from a list of measured and predicted phases of these elements, in the same method. Most of those were relaxed by a learned potential and then loosely by DFT, which in a few left the potential's cell as it was.", "In our tests the cohesive energies of 22 transition metals missed by 0.4 eV per atom on average, and a compound carries its elements' errors in proportion.", "The states at the Fermi level are averaged over about 0.1 eV.", "The formation energy is relative to ferromagnetic fcc Ni and fcc Cu."], "caution": "Some of these results are doubtful; see the notes after them.", "values": {"formation_energy_eV_per_atom": 0.109, "energy_above_hull_meV_per_atom": 109, "cohesive_energy_eV_per_atom": 4.17, "band_gap_eV": 0.0, "states_at_fermi_level_per_eV_per_atom": 1.02, "unenhanced_sommerfeld_coefficient_mJ_per_K2_per_mol_of_atoms": 2.41, "density_g_per_cm3": 9.26, "volume_Å3_per_atom": 10.96, "magnetic_order": "ferromagnetic", "kind_of_order_is_decided_in_this_method": true, "net_moment_μB_per_formula_unit": 0.43, "dimensions_of_bonding": 3, "is_polar": false, "nearest_neighbours_Å": {"Cu–Cu": 2.42, "Ni–Ni": 2.42}, "neighbours": {"Ni": "4 Ni at 2.42 Å and 10 Cu (4 at 2.42 and 6 at 2.80 Å)", "Cu": "4 Cu at 2.42 Å and 10 Ni (4 at 2.42 and 6 at 2.80 Å)"}, "lowest_mixture_of_other_formulas": [{"formula": "Cu", "share_of_atoms": 0.5}, {"formula": "Ni", "share_of_atoms": 0.5}], "energy_above_that_mixture_meV_per_atom": 109}, "structure": {"origin_choice": 2, "cell": {"a": 5.597}, "sites": [["Ni", "8a", 0.125, 0.125, 0.125], ["Cu", "8b", 0.375, 0.375, 0.375]], "relaxed_in": "r²SCAN", "before_relaxation": {"source": "a calculated one from the Alexandria database", "space_group": "Fd-3m", "origin_choice": 2, "cell": {"a": 5.67}, "sites": [["Ni", "8a", 0.125, 0.125, 0.125], ["Cu", "8b", 0.375, 0.375, 0.375]]}}, "notes_on_the_results": {"notes": ["In a separate calculation of its elastic constants at 0 K, a strain lowered the structure's energy, so it came out mechanically unstable. These values are for it undistorted.", "Another structure of this formula, one from the Materials Project in space group R-3m, lies 69 meV per atom below the crystal. That structure has a formation energy of 0.039 eV per atom and 10.9 Å³ per atom, and is listed with 2 atoms in its primitive cell. On its own mesh of k-points, that structure's gap is zero in r²SCAN.", "DFT often gives a metal weak moments that the real one lacks, so this one's may not be real."]}, "run_times": {"relaxation_and_ground_state": ["The learned potential PET-OMat, first guess at the structure, which DFT may not use (4 atoms): 13 s on 4 vCPUs (AMD EPYC).", "r²SCAN single point, 6 runs: from 6 s (4 atoms, 9×9×9 k-mesh, light settings) to 44 s (8 atoms, 512 k-points, spin-polarised, light settings) on 4 vCPUs (Intel Xeon), summing to 2.0 min.", "r²SCAN single point, 2 runs (spin-polarised): 10 s (8 atoms, 2,916 k-points) and 19 s (16 atoms, 256 k-points, light settings) on 16 vCPUs (AMD EPYC).", "r²SCAN relaxation (4 atoms, 1,024 k-points, spin-polarised, 5 steps): 17 s on 4 vCPUs (Intel Xeon).", "r²SCAN relaxation, 2 runs (4 atoms, spin-polarised): 7 s (17×17×17 k-mesh, 5 steps) and 9 s (18×18×18 k-mesh, 4 steps) on 16 vCPUs.", "r²SCAN single point, 2 runs (spin-polarised, light settings): 44 s (4 atoms, 9×9×9 k-mesh) and 5.3 min (8 atoms, 512 k-points) on 4 vCPUs (Intel Xeon).", "r²SCAN single point with band energies (4 atoms, 18×18×18 k-mesh, bands at 177 k-points, spin-polarised): 42 s on 4 vCPUs (Intel Xeon).", "Together these used 49 vCPU-minutes."]}}